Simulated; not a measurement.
{"material": "AlN with Zn on 12.5% of the cation sites and Si on 12.5% of the cation sites, stress-free", "series": ["AlN with 6 X on cation sites and 6 Si on cation sites, in a cell of 48 formula units, stress-free: the element X changes", "AlN with 6 Zn on cation sites and 6 X on cation sites, in a cell of 48 formula units, stress-free: the element X changes", "AlN with n Zn on cation sites and n Si on cation sites, in a cell of 48 formula units, stress-free: the number n changes"], "method": "Plane-wave PAW DFT in our DFT code, with static nuclei, in a neutral periodic cell of 48 formula units, Al36Zn6Si6N48. Structures were searched with the learned potential PET-MAD, which also proposed the steps, and relaxed on r²SCAN+rVV10's forces at the k-point (¼, ¼, ¼). Values in r²SCAN, PBEsol and LDA are each relaxed again in that functional, on its own lattice, and HSE06's are single points on the r²SCAN+rVV10 structures. Energies, gaps and charges are taken on four k-points that include Γ, after a search for lower electronic states, which also tries spin in the main method, and in the others if the gap is narrow. A gap is between the last filled and the first empty level there, a defect's included. The smooth cutoff is centred at 570 eV, or 510 eV in HSE06. The cell's size and c/a are free, and it keeps its hexagonal or cubic shape. The cations are in one fixed quasi-random arrangement. Coordinations are Hoppe's effective ones, with their weighted bond lengths. The layered structure is the wurtzite's own cell, relaxed with each column's mean buckling held at zero, so it needn't be a minimum. Rock salt and zinc blende have a quasi-random arrangement of their own. Two cells' levels are lined up by the mean electrostatic potential at their N atoms. There is no vibrational, surface or interface energy.", "known_errors": ["The checks against measurements give mean differences, for r²SCAN+rVV10 unless another method is named. Our marks were set beforehand. A value's is in brackets, and changes between compositions or stresses have to be within 50% of their size, with 80% going the right way.", "The lattice constant a, against AlScN and GaScN films: 0.8% off on 13 values (mark 1%); the changes are 31% off; 9 of 9 go the right way. This met our marks.", "The ratio c/a, against AlScN, AlBN, GaScN and ZnMgO films: 0.9% off on 20 values (mark 1.5%); the changes are 33% off; 12 of 12 go the right way. This met our marks.", "The HSE06 gap, against AlScN, AlBN, AlYN and ZnMgO films: 12% off on 13 values (mark 10%); the changes are 39% off; 7 of 8 go the right way. This missed our marks.", "The dopant's share past which rock salt is lower than wurtzite, against where it first appears in films: 33% off on 4 values (mark 25%). This missed our marks. It's 49% against 35 to 40% in AlScN, 37% against 58% in ZnMgO, and 19% against 30% in AlCrN.", "Other dopants weren't checked, nor the effects of vacancies or strain.", "VASP's r²SCAN+rVV10 differs by 1% on 7 energies (of 339 meV per formula unit on average).", "In undoped crystals, on 33 energies (of 350 meV per formula unit on average), the differences from the RPA are 3% for r²SCAN+rVV10, 5% for r²SCAN, 9% for PBEsol, 6% for LDA and 4% for HSE06.", "A doped cell's stress-free phases are searched twice, the second time harder. So a lower form may remain.", "Another quasi-random arrangement of the dopants changed 36 energies between phases by 5% on average, and 27 meV per formula unit at most."], "energy_over_the_wurtzite_phase_meV_per_formula_unit": {"layered hexagonal (held flat)": {"r²SCAN+rVV10": 288.2, "r²SCAN": 298.2, "PBEsol": 249.8, "LDA": 250.3, "HSE06": 284.2, "methods_agree_on_the_sign": "yes"}, "rock salt": {"r²SCAN+rVV10": 428.9, "r²SCAN": 472.1, "PBEsol": 332.3, "LDA": 323.1, "HSE06": 421.7, "methods_agree_on_the_sign": "yes"}, "zinc blende": {"r²SCAN+rVV10": -12.8, "r²SCAN": -12.1, "PBEsol": -13.8, "LDA": -14.9, "HSE06": -7.4, "methods_agree_on_the_sign": "yes"}}, "lowest_of_these": {"r²SCAN+rVV10": "zinc blende", "r²SCAN": "zinc blende", "PBEsol": "zinc blende", "LDA": "zinc blende", "HSE06": "zinc blende"}, "changes": {"from": "AlN, stress-free", "the layered hexagonal (held flat) phase's energy over the wurtzite phase's, in meV per formula unit": {"r²SCAN+rVV10": 70.8, "r²SCAN": 70.8, "PBEsol": 65.1, "LDA": 69.1, "HSE06": 68.3, "methods_agree_on_the_sign": "yes"}, "the rock salt phase's energy over the wurtzite phase's, in meV per formula unit": {"r²SCAN+rVV10": 128.0, "r²SCAN": 129.9, "PBEsol": 123.6, "LDA": 129.1, "HSE06": 131.3, "methods_agree_on_the_sign": "yes"}, "the zinc blende phase's energy over the wurtzite phase's, in meV per formula unit": {"r²SCAN+rVV10": -60.7, "r²SCAN": -60.4, "PBEsol": -58.3, "LDA": -60.0, "HSE06": -59.7, "methods_agree_on_the_sign": "yes"}, "the wurtzite phase's gap, in eV": {"r²SCAN+rVV10": -1.67, "r²SCAN": -1.67, "PBEsol": -1.49, "LDA": -1.57, "HSE06": -1.55, "methods_agree_on_the_sign": "yes"}, "the wurtzite phase's last filled and first empty levels, in eV": {"HSE06": [1.33, -0.21]}}, "phases": {"wurtzite": {"search": "PET-MAD relaxed 51 starts, of which 51 kept this phase, and r²SCAN+rVV10 refined 2.", "r²SCAN+rVV10": {"a_A": 3.1, "c_A": 4.994, "c_over_a": 1.611, "mean_u": 0.3801, "least_and_most_buckling_of_a_column_A": [0.49, 0.69], "volume_per_cation_site_A3": 20.78, "by_element": {"Al": {"coordination": 3.9, "bond_A": 1.882, "bader_charge_e": 2.5}, "Si": {"coordination": 3.9, "bond_A": 1.773, "bader_charge_e": 3.15}, "Zn": {"coordination": 3.9, "bond_A": 2.008, "bader_charge_e": 1.11}, "N": {"coordination": 3.8, "bond_A": 1.872, "bader_charge_e": -2.41}}}, "r²SCAN": {"a_A": 3.104, "c_A": 5.001}, "PBEsol": {"a_A": 3.108, "c_A": 5.004}, "LDA": {"a_A": 3.082, "c_A": 4.964}, "gap_eV": {"r²SCAN+rVV10": 3.22, "r²SCAN": 3.23, "PBEsol": 2.62, "LDA": 2.85, "HSE06": 4.08}}, "layered hexagonal (held flat)": {"r²SCAN+rVV10": {"a_A": 3.286, "c_A": 4.182, "c_over_a": 1.273, "mean_u": 0.5, "least_and_most_buckling_of_a_column_A": [0.0, 0.0], "volume_per_cation_site_A3": 19.55, "by_element": {"Al": {"coordination": 4.5, "bond_A": 1.938, "bader_charge_e": 2.53}, "Si": {"coordination": 4.4, "bond_A": 1.833, "bader_charge_e": 3.16}, "Zn": {"coordination": 4.6, "bond_A": 2.052, "bader_charge_e": 1.16}, "N": {"coordination": 4.4, "bond_A": 1.929, "bader_charge_e": -2.43}}}, "r²SCAN": {"a_A": 3.289, "c_A": 4.189}, "PBEsol": {"a_A": 3.296, "c_A": 4.189}, "LDA": {"a_A": 3.271, "c_A": 4.149}, "gap_eV": {"r²SCAN+rVV10": 2.62, "r²SCAN": 2.66, "PBEsol": 2.03, "LDA": 2.07, "HSE06": 3.49}, "last_filled_and_first_empty_levels'_shifts_from_the_wurtzite_phase_eV": {"HSE06": [0.91, 0.31]}}, "rock salt": {"search": "PET-MAD relaxed 51 starts, of which 51 kept this phase, and r²SCAN+rVV10 refined 2.", "r²SCAN+rVV10": {"a_A": 4.051, "volume_per_cation_site_A3": 16.62, "by_element": {"Al": {"coordination": 5.9, "bond_A": 2.02, "bader_charge_e": 2.54}, "Si": {"coordination": 5.9, "bond_A": 1.935, "bader_charge_e": 3.14}, "Zn": {"coordination": 5.9, "bond_A": 2.112, "bader_charge_e": 1.22}, "N": {"coordination": 5.8, "bond_A": 2.015, "bader_charge_e": -2.45}}}, "r²SCAN": {"a_A": 4.056}, "PBEsol": {"a_A": 4.061}, "LDA": {"a_A": 4.026}, "gap_eV": {"r²SCAN+rVV10": 3.43, "r²SCAN": 3.43, "PBEsol": 2.7, "LDA": 2.79, "HSE06": 4.28}, "last_filled_and_first_empty_levels'_shifts_from_the_wurtzite_phase_eV": {"HSE06": [0.35, 0.54]}}, "zinc blende": {"search": "PET-MAD relaxed 51 starts, of which 51 kept this phase, and r²SCAN+rVV10 refined 2.", "r²SCAN+rVV10": {"a_A": 4.362, "volume_per_cation_site_A3": 20.75, "by_element": {"Al": {"coordination": 3.9, "bond_A": 1.884, "bader_charge_e": 2.5}, "Si": {"coordination": 3.9, "bond_A": 1.768, "bader_charge_e": 3.14}, "Zn": {"coordination": 3.9, "bond_A": 2.012, "bader_charge_e": 1.08}, "N": {"coordination": 3.8, "bond_A": 1.873, "bader_charge_e": -2.4}}}, "r²SCAN": {"a_A": 4.368}, "PBEsol": {"a_A": 4.372}, "LDA": {"a_A": 4.336}, "gap_eV": {"r²SCAN+rVV10": 2.81, "r²SCAN": 2.85, "PBEsol": 2.24, "LDA": 2.26, "HSE06": 3.53}, "last_filled_and_first_empty_levels'_shifts_from_the_wurtzite_phase_eV": {"HSE06": [-0.2, -0.75]}}}, "r²SCAN+rVV10_structure_of_the_wurtzite_phase": {"cell_A": [[9.3, 0.0, 0.0], [0.0, 10.739, 0.0], [0.0, 0.0, 9.988]], "fractional_positions": {"Al": "0.9996 0.9962 0.9991; 0.1692 0.2504 0.9981; 0.0015 0.1664 0.2501; 0.1648 0.4142 0.2512; 0.0024 0.9990 0.5019; 0.1692 0.2479 0.5027; 0.0010 0.1665 0.7490; 0.1671 0.4161 0.7452; 0.0012 0.4983 0.9974; 0.9963 0.6651 0.2516; 0.1684 0.9204 0.2516; 0.0009 0.5018 0.5032; 0.1616 0.7517 0.5016; 0.0003 0.6680 0.7491; 0.1669 0.9138 0.7509; 0.3325 0.1650 0.2470; 0.4985 0.4175 0.2478; 0.4968 0.2487 0.5021; 0.3303 0.4997 0.9991; 0.4996 0.7476 0.9952; 0.5011 0.9217 0.2537; 0.5020 0.7520 0.5000; 0.5005 0.9149 0.7508; 0.8333 0.2517 0.9967; 0.6657 0.1671 0.2509; 0.6644 0.0008 0.5012; 0.8329 0.2462 0.5023; 0.6623 0.1684 0.7494; 0.8332 0.4161 0.7482; 0.6698 0.4985 0.9968; 0.8303 0.7527 0.9968; 0.8307 0.9205 0.2546; 0.6650 0.5000 0.5010; 0.8347 0.7528 0.5026; 0.6679 0.6665 0.7481; 0.8334 0.9186 0.7503", "Si": "0.1689 0.7482 0.9989; 0.4999 0.2542 0.0021; 0.3342 0.6620 0.2494; 0.3311 0.4979 0.4988; 0.8356 0.4162 0.2530; 0.6686 0.6653 0.2538", "Zn": "0.3394 0.9992 0.9967; 0.3325 0.0011 0.5048; 0.3355 0.1652 0.7513; 0.5002 0.4166 0.7483; 0.3339 0.6699 0.7462; 0.6651 0.0012 0.9995", "N": "0.9982 0.9990 0.1894; 0.1643 0.2527 0.1889; 0.9999 0.1677 0.4381; 0.1724 0.4235 0.4390; 0.0007 0.0012 0.6912; 0.1556 0.2553 0.6869; 0.0006 0.1655 0.9423; 0.1666 0.4187 0.9391; 0.9903 0.4954 0.1933; 0.1757 0.7412 0.1857; 0.9973 0.6644 0.4370; 0.1552 0.9086 0.4335; 0.9986 0.5014 0.6909; 0.1552 0.7521 0.6849; 0.0086 0.6682 0.9498; 0.1574 0.8990 0.9450; 0.3342 0.9978 0.2001; 0.5030 0.2543 0.1836; 0.3330 0.1796 0.4314; 0.4909 0.4254 0.4369; 0.3319 0.9886 0.7015; 0.5086 0.2484 0.6817; 0.3442 0.1833 0.9563; 0.4996 0.4151 0.9610; 0.3300 0.5073 0.1934; 0.5012 0.7332 0.1966; 0.3315 0.6576 0.4287; 0.5099 0.9095 0.4363; 0.3238 0.4977 0.6687; 0.5119 0.7501 0.6824; 0.3238 0.6675 0.9543; 0.5041 0.9031 0.9357; 0.6678 0.0025 0.2011; 0.8325 0.2628 0.1921; 0.6662 0.1705 0.4375; 0.8340 0.4162 0.4295; 0.6686 0.0019 0.6907; 0.8334 0.2504 0.6908; 0.6576 0.1859 0.9422; 0.8358 0.4188 0.9398; 0.6780 0.5041 0.1980; 0.8216 0.7452 0.1929; 0.6688 0.6644 0.4281; 0.8338 0.9170 0.4427; 0.6789 0.5056 0.6836; 0.8342 0.7501 0.6910; 0.6674 0.6620 0.9412; 0.8421 0.9120 0.9371"}}, "run_times": ["one phase's search with PET-MAD, and its r²SCAN+rVV10 relaxations in our DFT code (96 atoms): 173 s on 4 vCPUs (AMD EPYC).", "one phase's search with PET-MAD, and its r²SCAN+rVV10 relaxations in our DFT code, 5 runs (96 atoms): 129 to 219 s each on 8 vCPUs (AMD EPYC).", "one route's r²SCAN+rVV10 relaxations and elastic bands in our DFT code, with starts and steps from PET-MAD (96 atoms): 811 s on 8 vCPUs (AMD EPYC).", "r²SCAN+rVV10 single points in our DFT code, with a search for lower electronic states and Bader charges (96 atoms): 256 s on 16 vCPUs (AMD EPYC).", "the phases, bands and saddle relaxed again in r²SCAN, in our DFT code, with steps from PET-MAD (96 atoms): 324 s on 8 vCPUs (AMD EPYC).", "r²SCAN single points in our DFT code, with a search for lower electronic states (96 atoms): 48 s on 16 vCPUs (AMD EPYC).", "the phases, bands and saddle relaxed again in PBEsol, in our DFT code, with steps from PET-MAD (96 atoms): 429 s on 8 vCPUs (AMD EPYC).", "PBEsol single points in our DFT code, with a search for lower electronic states (96 atoms): 56 s on 16 vCPUs (AMD EPYC).", "the phases, bands and saddle relaxed again in LDA, in our DFT code, with steps from PET-MAD (96 atoms): 433 s on 8 vCPUs (AMD EPYC).", "LDA single points in our DFT code, with a search for lower electronic states (96 atoms): 36 s on 16 vCPUs (AMD EPYC).", "HSE06 single points in our DFT code, with a search for lower electronic states (96 atoms): 43 s on one H200."]}